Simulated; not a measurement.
{"formula": "Ti", "space_group": "P6_3/mmc", "property": "lattice thermal conductivity", "of": {"temperature_K": 300}, "method": {"name": "the phonons' Boltzmann equation with three-phonon, four-phonon and isotope scattering but none by electrons, and wave-like tunnelling between branches, on forces from r²SCAN", "program": "The DFT code, phono3py 4.13 and FourPhonon 1.3, with our own scripts for the force constants", "known_error": "In our test on six metals, against the lattice's part in published calculations that have the electrons' scattering, three came within 15% and three were about 2 to 4 times too high, and four carbides and nitrides that we checked for their high values were 4 to 9 times too high."}, "notes": ["The conductivity is a mean over directions, for the perfect lattice as it is at 0 K, whether or not that survives to this temperature.", "The force constants were fitted to the forces in 76 randomly displaced supercells.", "In r²SCAN the crystal has no gap, or one of under 0.1 eV. Heat that electrons carry, which is most of a good metal's, is left out, and so is their scattering of phonons. In our test, InAs, InSb and black phosphorus, whose calculated gaps are under 0.1 eV, came within 13% of their measured conductivities. Cu, TiC and θ-TaN came within 15% of the lattice's part in published calculations that have that scattering, but W was 4 times as high. Al was about 2 to 3.5 times as high as published even without it.", "The strongest bonds set the cubic forces' share, which says little of a loosely held atom.", "The carriers' medians are weighted by the heat that each mode carries, and that of the free path needn't be the product of the other two. These medians follow whichever modes still carry the heat, so more scattering can raise them.", "Branches are counted from the lowest at each wavevector.", "The phonons' mesh has 10,625 wavevectors, and a listed mode's share of the heat is that of all its equivalent wavevectors together. The modes nearest Γ also stand for the longer waves that the mesh misses, so their shares, and those of the lowest frequencies, depend on the mesh.", "Tunnelling between branches is in the conductivity, and is left out of the shares of the heat and of the medians. Tunnelling isn't calculated again for any figure in grains, with one isotope or without four-phonon scattering.", "The grains' walls are taken to scatter every phonon.", "The heat capacity and the diffusivity too are the vibrations' alone.", "The supercells' electrons are smeared by 0.2 eV, which weakens any anomaly that comes from the Fermi surface.", "Wavevectors q are in the reciprocal axes of the conventional cell.", "The remaining notes are on the crystal's structure and ground state.", "A real form can lie above another if it is made at high pressure or temperature. DFT can also misrank two forms, as r²SCAN puts rutile above anatase, and hcp Co above bcc."], "caution": "The crystal's structure or ground state is in some doubt; see the notes after the results.", "structure": {"cell": {"a": 2.936, "c": 4.638}, "sites": [["Ti", "2c", "1/3", "2/3", 0.25]], "relaxed_in": "r²SCAN", "starting_structure": "a measured one from the Crystallography Open Database"}, "values": {"conductivity_W_per_m_K": 16, "conductivity_by_axis_W_per_m_K": {"a": 15, "b": 15, "c": 17}, "isotopically_pure_conductivity_W_per_m_K": 16, "conductivity_in_100_nm_grains_W_per_m_K": 13, "lattice_thermal_diffusivity_mm2_per_s": 7.0, "isochoric_heat_capacity_MJ_per_m3_K": 2.23, "heat_carriers": {"median_free_path_nm": 12, "median_speed_km_per_s": 3.2, "median_lifetime_ps": 3.5, "percent_of_heat_capacity_that_carries_half_the_heat": 13}, "frequency_below_which_heat_is_carried_cm-1": {"50%": 152, "90%": 216}, "percent_of_heat_by_frequency_cm-1": {"0 to 25": 2, "25 to 50": 7, "50 to 75": 7, "75 to 100": 8, "100 to 125": 11, "125 to 150": 14, "150 to 175": 19, "175 to 200": 16, "200 to 225": 10, "225 to 250": 5, "over 250": 2}, "percent_of_heat_by_branch": {"1": 15, "2": 25, "3": 28, "4": 13, "5": 15, "6": 4}, "modes_that_carry_the_most_heat": [{"branch": 3, "at": "q = (1/25, 0, 1/17)", "equivalent_wavevectors": 12, "frequency_cm-1": 41, "speed_km_per_s": 6.0, "lifetime_ps": 31, "percent_of_heat": 1.6}, {"branch": 3, "at": "q = (1/25, 0, 0)", "equivalent_wavevectors": 6, "frequency_cm-1": 31, "speed_km_per_s": 6.0, "lifetime_ps": 43, "percent_of_heat": 1.3}, {"branch": 3, "at": "q = (1/25, 0, 2/17)", "equivalent_wavevectors": 12, "frequency_cm-1": 62, "speed_km_per_s": 6.1, "lifetime_ps": 20, "percent_of_heat": 0.8}, {"branch": 3, "at": "q = (1/25, 1/25, 1/17)", "equivalent_wavevectors": 12, "frequency_cm-1": 59, "speed_km_per_s": 5.7, "lifetime_ps": 16, "percent_of_heat": 0.6}, {"branch": 3, "at": "q = (1/25, 0, 3/17)", "equivalent_wavevectors": 12, "frequency_cm-1": 86, "speed_km_per_s": 6.0, "lifetime_ps": 15, "percent_of_heat": 0.5}, {"branch": 2, "at": "q = (1/25, 0, 1/17)", "equivalent_wavevectors": 12, "frequency_cm-1": 22, "speed_km_per_s": 3.3, "lifetime_ps": 32, "percent_of_heat": 0.5}, {"branch": 3, "at": "q = (1/25, 1/25, 2/17)", "equivalent_wavevectors": 12, "frequency_cm-1": 75, "speed_km_per_s": 5.8, "lifetime_ps": 14, "percent_of_heat": 0.5}, {"branch": 3, "at": "q = (0, 0, 1/17)", "equivalent_wavevectors": 2, "frequency_cm-1": 28, "speed_km_per_s": 6.5, "lifetime_ps": 47, "percent_of_heat": 0.5}], "heat_capacity_weighted_anharmonic_linewidth_percent_of_frequency": 1.6, "cubic_forces_at_classical_thermal_displacements_percent_of_harmonic": 15, "four_phonon_percent_of_heat_carrying_phonons_scattering": 5, "tunnelling_percent_of_conductivity": 1}, "measured": ["Measured: thermal conductivity 21.9 W/(m K) (α (hcp), 300 K).", "Measured: thermal conductivity 22 W/(m K) (hcp, 298 K).", "Measured: thermal conductivity 22 W/(m K) (α (hcp), 300 K).", "Measured: thermal conductivity 21.9 W/(m K) (hcp)."], "ground_state": {"method": "r²SCAN", "program": "dft", "energy_above_hull_meV_per_atom": 22, "magnetic_order": "none"}, "notes_on_the_results": {"notes": ["The conductivity would be 7% higher without four-phonon scattering, and 6% lower in the relaxation-time approximation.", "Our own correction for the longest sound waves, which phono3py's mesh samples poorly, gives 2% of the conductivity.", "A separate calculation of its harmonic spectrum, by frozen waves, found no imaginary mode at its own wavevectors.", "The remaining notes are on the crystal's structure and ground state.", "The crystal lies 22 meV per atom above another structure of this formula, one from the Materials Project in space group P6/mmm."]}, "run_times": {"this_property": ["Drawing of randomly displaced supercells: 1 s on 4 vCPUs (AMD EPYC).", "r²SCAN single point, 78 runs: from 13 s (20 atoms, 60 k-points) to 75 s (30 atoms, 36 k-points) on 16 vCPUs, summing to 47 min.", "r²SCAN single point, 2 runs (18 atoms, 54 k-points): 46 s each on 4 vCPUs (AMD EPYC).", "phono3py and FourPhonon, phonon Boltzmann transport with three-phonon scattering and randomly sampled four-phonon processes, after a fit of force constants to given forces (2 atoms, 10,625 three-phonon q-points): 6.9 min on 16 vCPUs (Intel Xeon).", "Together these used 14 vCPU-hours."]}}